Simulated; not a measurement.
{"formula": "C4H9Br2NO2", "space_group": "P2_12_12_1", "property": "spin–orbit splittings at the band edges", "method": {"name": "r²SCAN with spin–orbit coupling", "program": "dft", "known_error": "In our tests on 11 semiconductors with no atom heavier than tellurium, r²SCAN's split-off energies were typically 5% under the measured ones (in Carrier and Wei, arXiv:cond-mat/0403409), while its gaps are usually too narrow, and its spin splittings have had only one test against measurement (Sakano et al., arXiv:1205.3005)."}, "notes": ["The bands, and so the gap, were made self-consistent with spin–orbit coupling, with no atom moved.", "Coordinates of k are in the reciprocal axes of the conventional cell.", "The remaining notes are on the crystal's structure and ground state.", "In a crystal of molecules, the gap in r²SCAN+rVV10 was typically 35 to 45% narrower than by G₀W₀ in our tests."], "values": {"r²SCAN_gap_without_the_coupling_eV": 4.67, "r²SCAN_gap_with_the_coupling_eV": 4.56, "valence_top_at": "near k = (0, 0, 0.08)", "conduction_bottom_at": "near k = (0.42, 0, 0.17)", "valence_spin_splitting_meV": 2, "valence_spin_splitting_coefficient_α_eV_Å": "under 0.05", "conduction_spin_splitting_meV": 1}, "structure": {"cell": {"a": 5.163, "b": 11.712, "c": 13.793}, "sites": [["C", "4a", -0.0039, 0.1505, 0.2001], ["C", "4a", 0.0878, 0.5293, 0.2799], ["C", "4a", 0.1511, 0.7967, 0.9282], ["C", "4a", 0.2113, 0.191, 0.2666], ["H", "4a", 0.0614, 0.6341, 0.4478], ["H", "4a", 0.0361, 0.3298, 0.5951], ["H", "4a", 0.1426, 0.704, 0.9359], ["H", "4a", 0.1061, 0.2523, 0.0823], ["H", "4a", 0.1736, 0.705, 0.2887], ["H", "4a", 0.157, 0.52, 0.2059], ["H", "4a", 0.2106, 0.8372, 0.9955], ["H", "4a", 0.2321, 0.5014, 0.3322], ["H", "4a", 0.2456, 0.875, 0.5827], ["O", "4a", 0.0891, 0.7673, 0.7369], ["O", "4a", 0.1517, 0.1734, 0.3584], ["N", "4a", 0.0817, 0.1661, 0.0987], ["Br", "4a", 0.0947, 0.4337, 0.0217], ["Br", "4a", 0.206, 0.9242, 0.2094]], "relaxed_in": "r²SCAN+rVV10", "starting_structure": "a measured one from the Crystallography Open Database"}, "ground_state": {"method": "r²SCAN+rVV10", "program": "dft", "energy_above_hull_meV_per_atom": 190, "magnetic_order": "none"}, "notes_on_the_results": {"notes": ["Without the coupling, neither edge is a threefold level that lies clear of the other bands, so no split-off energy is given.", "Spins at the valence edge: the band's two branches lie 2.4 meV apart. The edge lies 0.038 Å⁻¹ from Γ, where time reversal makes them meet, and under 1 meV higher than the band there. Near Γ they have no splitting that is linear in k, or one with a coefficient under 0.05 eV Å. The fit gives about 0.031, which is too small to be resolved here.", "Spins at the conduction edge: the band's two branches lie 1.1 meV apart. The edge lies 0.127 Å⁻¹ from the zone-boundary point k = (0.5, 0, 0), where time reversal makes them meet, and 6.6 meV lower than the band there. That is more than the splitting, so the edge has been moved by something else, and no linear coefficient describes it."]}, "run_times": {"this_property": ["r²SCAN single point, 2 runs (72 atoms): 15 s (12 k-points) and 56 s (60 k-points) on 16 vCPUs (Intel Xeon).", "r²SCAN single point with band energies, 3 runs (72 atoms, 12 k-points): from 42 s (bands at 12 k-points) to 72 s (bands at 58 k-points) on 16 vCPUs (Intel Xeon), summing to 2.7 min.", "r²SCAN+SOC single point with band energies (72 atoms, 12 k-points, with a search for the band edges over many further k-points): 5.7 min on 16 vCPUs (Intel Xeon).", "Together these used 2.5 vCPU-hours."]}}